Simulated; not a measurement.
{"formula": "Sc2Ir3PtSi4", "space_group": "P-4m2", "property": "Mössbauer parameters", "of": {"nucleus": "193Ir"}, "method": {"name": "r²SCAN", "program": "dft", "known_error": "These runs use's own PAW data, which differ from the ground state's."}, "notes": ["Spin–orbit coupling is left out, which can move the gradients at and beside Ir and Pt. In our tests it moved some heavy elements' by next to nothing, and Bi's in Bi₂Se₃ by over half."], "structure": {"cell": {"a": 3.981, "c": 10.014}, "sites": [["Sc", "2g", 0, 0.5, 0.2574], ["Ir", "1a", 0, 0, 0], ["Ir", "2g", 0, 0.5, 0.6324], ["Pt", "1b", 0.5, 0.5, 0], ["Si", "1c", 0.5, 0.5, 0.5], ["Si", "1d", 0, 0, 0.5], ["Si", "2g", 0, 0.5, 0.8619]], "relaxed_in": "r²SCAN", "starting_structure": "a calculated one from the Alexandria database"}, "values": {"sites": {"Ir1": {"isomer_shift_mm_per_s": -0.18, "quadrupole_splitting_mm_per_s": 0.09, "Vzz_1e21_V_per_m2": 0.59, "asymmetry": 0, "Vzz_axis": "along c"}, "Ir2": {"isomer_shift_mm_per_s": 1.45, "quadrupole_splitting_mm_per_s": 0.33, "Vzz_1e21_V_per_m2": 2.06, "asymmetry": 0.55, "Vzz_axis": "at right angles to c"}}, "mean_isomer_shift_mm_per_s": 0.9}, "ground_state": {"method": "r²SCAN", "program": "dft", "energy_above_hull_meV_per_atom": 39, "magnetic_order": "none"}, "notes_on_the_results": {"notes": ["The parameters are for atoms at rest. Velocities are for the γ ray of 73 keV. The splitting has the sign of eQVzz, for the ground level's tabulated quadrupole moment Q of +751 mb (Stone, IAEA, INDC(NDS)-0833, 2021). A site's number counts its element's sites in the structure's order.", "By Löwdin's projections in the DFT code, Ir1's d orbitals hold 8.14 electrons, and dxy + dx²−y² − (dxz + dyz)/2 − dz² is −0.15, with z along the axis of Vzz; Ir2's d orbitals hold 8.20 electrons, and dxy + dx²−y² − (dxz + dyz)/2 − dz² is 0.00, with z along the axis of Vzz. These counts move charge from anions to cations, so they compare only between sites with like neighbours, and to about 0.03 electron. A positive imbalance makes Vzz more positive, but uneven p orbitals, which aren't counted, often outweigh it.", "The isomer shift is against Ir metal, from the density at the nucleus by a straight line that is fitted to the measured shifts of 7 sites. So few sites make the known error itself unsure, and five of them are complex ions, which we calculated in salts of our own choice."]}, "run_times": {"this_property": ["r²SCAN single point with electric field gradients (10 atoms, 2,560 k-points): 2.7 min on 4 vCPUs (Intel Xeon).", "r²SCAN single point with electric field gradients on a coarser k-mesh as a check (10 atoms, 1,152 k-points): 66 s on 4 vCPUs (Intel Xeon).", "r²SCAN single point (10 atoms, 588 k-points): 16 s on 4 vCPUs (AMD EPYC).", "Together these used 16 vCPU-minutes."]}}